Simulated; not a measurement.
{"formula": "SnO2", "space_group": "P4_2/mnm", "property": "Bader charges", "method": {"name": "r²SCAN, with Bader's analysis of the density", "program": "our DFT code", "known_error": "In our tests on over 100 crystals, our DFT code's and VASP's mean charges of an element differed by 0.01 e in the median, and by about 0.3 e at most, in perchlorates, where our DFT code's match a calculation with all the electrons."}, "notes": ["A Bader charge is not an oxidation state: in a salt it's usually smaller, and in an alloy it also counts how the atoms share the space.", "Our own script averages the atoms' charges, and gives any maximum of the density on a bond between two like atoms of a non-metal or metalloid to those atoms.", "The values leave out spin–orbit coupling.", "The remaining notes are on the crystal's structure and ground state.", "The gap of an oxide of Zn, Cd, In or tetravalent Sn in r²SCAN is often half the real one."], "structure": {"cell": {"a": 4.76, "c": 3.201}, "sites": [["Sn", "2a", 0, 0, 0], ["O", "4f", 0.3059, 0.3059, 0]], "relaxed_in": "r²SCAN", "starting_structure": "a calculated one from the Materials Project"}, "values": {"mean_charges_e": {"Sn": 2.62, "O": -1.31}, "mean_basin_volumes_Å3": {"Sn": 9.9, "O": 13.2}}, "ground_state": {"method": "r²SCAN", "program": "our DFT code", "energy_above_hull_meV_per_atom": 0, "magnetic_order": "none"}, "notes_on_the_results": {"notes": ["The remaining notes are on the crystal's structure and ground state.", "The crystal's relaxation began in space group Pnnm with 6 atoms in the primitive cell, and ended within 0.03 Å of the higher symmetry of space group P4_2/mnm."]}, "run_times": {"this_property": ["Our DFT code, r²SCAN single point with Bader charges (6 atoms, 504 k-points): 4 s on 4 vCPUs (AMD EPYC)."]}}